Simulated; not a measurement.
{"formula": "NH4CoPO4·H2O", "space_group": "Pmn2_1", "property": "magnetic ground state among collinear orders", "method": {"name": "r²SCAN+U+rVV10 (U = 2.3 eV on Co)", "program": "dft", "known_error": "On oxides and halides with a U in our tests, it told rightly whether a magnet has a net moment or is an antiferromagnet in 158 of 184, missed measured ordered moments by 0.3 μB on average, and gave an order to 10 of 11 that really have none. Its competing phases and elements may have used any of our builds. Put on one zero, their energies agreed within 0.13 meV per atom in nine of ten, but about one magnetic run in fifty ended in another state."}, "notes": ["The moments are spins alone, and a site's is that within a sphere whose radius is about 0.4 of its atom's shortest bond.", "In our tests on oxides, the gap in r²SCAN with a U missed measured ones by 0.5 eV on average, and was about as often too wide as too narrow."], "caution": "Some of these results are doubtful; see the notes after them.", "structure": {"cell": {"a": 5.592, "b": 8.73, "c": 4.752}, "sites": [["N", "2a", 0, 0.0269, 0], ["H", "2a", 0, 0.9615, 0.1844], ["H", "2a", 0, 0.9555, 0.8238], ["H", "4b", 0.1389, 0.3103, 0.4373], ["H", "4b", 0.1518, 0.0932, 0.9952], ["Co", "2a", 0, 0.4741, 0.8649], ["P", "2a", 0, 0.6929, 0.4379], ["O", "2a", 0, 0.2953, 0.5592], ["O", "2a", 0, 0.6656, 0.123], ["O", "2a", 0, 0.8662, 0.4977], ["O", "4b", 0.2199, 0.6169, 0.5856]], "relaxed_in": "r²SCAN+U+rVV10 (U = 2.3 eV on Co)", "starting_structure": "a measured one from the Crystallography Open Database"}, "values": {"magnetic_order": "antiferromagnetic", "kind_of_order_is_decided_in_this_method": true, "net_moment_μB_per_formula_unit": 0.0, "site_moments_μB": {"Co": [2.61, -2.61]}, "list_of_orders": [{"order": "spins opposed in all of the Co–Co pairs at 3.70 Å, none at 4.75 Å and all at 8.73 Å", "energy_meV_per_magnetic_atom": -6.7}, {"order": "the ground state's order (spins opposed in all of the Co–Co pairs at 3.70 Å, none at 4.75 Å and none at 8.73 Å)", "energy_meV_per_magnetic_atom": -6.7}, {"order": "spins opposed in half of the Co–Co pairs at 3.70 Å, none at 4.75 Å and none at 8.73 Å", "energy_meV_per_magnetic_atom": -5.3}, {"order": "spins opposed in half of the Co–Co pairs at 3.70 Å, none at 4.75 Å and all at 8.73 Å", "energy_meV_per_magnetic_atom": -5.3}, {"order": "parallel spins", "energy_meV_per_magnetic_atom": 0}]}, "ground_state": {"method": "r²SCAN+U+rVV10", "program": "dft", "energy_above_hull_meV_per_atom": 0}, "notes_on_the_results": {"notes": ["By their coarse meshes of k-points, the list's energies can be several meV off.", "In a separate calculation of its elastic constants at 0 K, a strain lowered the structure's energy, so it came out mechanically unstable. These values are for it undistorted.", "Spins are opposed in all of the Co–Co pairs at 3.70 Å and in none at 4.75 Å. The spins form alternating (100) layers, 2.8 Å apart.", "This is the lowest state found from 11 collinear starts. The list's distances and energies, per Co, are from rougher runs with fewer k-points, on the structure relaxed from parallel spins. With the two compared states relaxed and with the full k-points, this state lies 6.9 meV per Co below parallel spins. The list leaves out further states, from −5.3 up.", "The electrons with a U may settle in several states, and this is the lowest that a search found in this cell."]}}